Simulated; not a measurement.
{"formula": "Ba8Fe8O21", "space_group": "P1", "property": "relaxed structure and formation energy", "method": {"name": "r²SCAN+U (U = 2.5 eV on Fe)", "program": "dft", "known_error": "On oxides and halides with a U in our tests, it missed measured formation enthalpies by 0.03 eV per atom and volumes by 1% on average. Its competing phases and elements may have used any of our builds. Put on one zero, their energies agreed within 0.13 meV per atom in nine of ten, but about one magnetic run in fifty ended in another state."}, "notes": ["A learned potential took the relaxation's first steps, and DFT finished it. No distortion of lower symmetry was looked for, except any that an order of spins or orbitals brings, so the crystal may be unstable against one.", "The hull is built from a list of measured and predicted phases of these elements, in the same method. Most of those were relaxed by a learned potential and then loosely by DFT, which in a few left the potential's cell as it was.", "The energies of the metals with a U, and of O₂, F₂ and Cl₂, each have a shift that is fitted to measured formation enthalpies.", "A label such as Ba1 counts that element's sites, in the structure's order.", "The formation energy is relative to bcc Ba, Fe's fitted energy and O₂'s fitted energy.", "In our tests on oxides, the gap in r²SCAN with a U missed measured ones by 0.5 eV on average, and was about as often too wide as too narrow.", "r²SCAN+U can choose the wrong magnetic order, or give one to a crystal that really has none."], "caution": "Some of these results are doubtful; see the notes after them.", "values": {"formation_energy_eV_per_atom": -2.301, "energy_above_hull_meV_per_atom": 22, "band_gap_eV": 0.6, "gap_is_direct": false, "least_direct_gap_eV": 0.8, "density_g_per_cm3": 5.87, "volume_Å3_per_atom": 14.38, "magnetic_order": "ferrimagnetic", "kind_of_order_is_decided_in_this_method": true, "net_moment_μB_per_formula_unit": 0.0, "dimensions_of_bonding": 3, "is_polar": true, "nearest_neighbours_Å": {"Fe–O": 1.8, "Ba–O": 2.54}, "neighbours": {"Ba1": "11 O at 2.76 to 3.24 Å and 1 Fe at 3.21 Å", "Ba2": "12 O at 2.78 to 3.03 Å [BaO₁₂ cuboctahedron]", "Ba3": "8 O at 2.54 to 2.95 Å", "Ba4": "10 O at 2.75 to 2.90 Å", "Ba5 and Ba7": "11 O at 2.70 to 3.01 Å", "Ba6": "10 O at 2.74 to 2.95 Å [1 more O at 3.56 Å]", "Ba8": "10 O (8 at 2.64 to 3.01 and 2 at 3.59 to 3.63 Å) and 7 Fe at 3.13 to 3.74 Å", "Fe1 and Fe2": "5 O at 1.80 to 2.00 Å [FeO₅ square pyramid]", "Fe3 and Fe4": "6 O at 1.95 to 2.33 Å [FeO₆ octahedron, uneven bonds, angles 83 to 94°]", "Fe5 and Fe8": "4 O at 1.80 to 1.89 Å [FeO₄ tetrahedron, angles 102 to 131°]", "Fe6": "5 O at 1.86 to 2.12 Å [FeO₅ square pyramid]", "Fe7": "6 O (4 at 1.90 to 1.95 and 2 at 2.45 to 2.54 Å) [FeO₆ octahedron, uneven bonds, angles 78 to 100°]", "O1, O3, O4, O6, O7, O8, O9, O10, O11, O12, O13, O14, O18 and O21": "2 Fe at 1.85 to 2.12 Å (165 to 179° apart) and 4 Ba at 2.70 to 3.01 Å", "O2": "2 Fe at 1.89 Å (154° apart) and 3 Ba (1 at 2.76, 1 at 2.92 and 1 at 2.95 Å)", "O5, O15 and O17": "2 Fe (1 at 1.84 to 1.88 and 1 at 2.17 to 2.33 Å) (152 to 168° apart) and 4 Ba at 2.67 to 3.24 Å", "O16": "1 Fe at 1.80 Å and 4 Ba (1 at 2.54, 1 at 2.88 and 2 at 3.59 to 3.63 Å)", "O19 and O20": "2 Fe (1 at 1.80 to 1.81 and 1 at 2.45 to 2.54 Å) and 4 Ba at 2.64 to 3.03 Å"}, "shortest_distances_of_other_pairs_Å": {"Fe–Fe": 3.68, "Ba–Ba": 3.84}, "lowest_mixture_of_other_formulas": [{"formula": "Ba2Fe2O5", "space_group": "P2_1/c", "share_of_atoms": 0.73, "formation_energy_eV_per_atom": -2.365, "structure_is_from": "the Materials Project"}, {"formula": "BaFeO3", "space_group": "R3m", "share_of_atoms": 0.27, "formation_energy_eV_per_atom": -2.208}], "energy_above_that_mixture_meV_per_atom": 22}, "structure": {"cell": {"a": 5.707, "b": 5.734, "c": 18.925, "alpha": 81.76, "beta": 88.41, "gamma": 60.37}, "sites": [["Ba", "1a", 0, 0, 0], ["Ba", "1a", 0.0742, 0.777, 0.3661], ["Ba", "1a", 0.2242, 0.5121, 0.7516], ["Ba", "1a", 0.3641, 0.2564, 0.1219], ["Ba", "1a", 0.4435, 0.0304, 0.4864], ["Ba", "1a", 0.63, 0.746, 0.8756], ["Ba", "1a", 0.7194, 0.5178, 0.2439], ["Ba", "1a", 0.8022, 0.2912, 0.6109], ["Fe", "1a", 0.0642, 0.8436, 0.1882], ["Fe", "1a", 0.1648, 0.6377, 0.549], ["Fe", "1a", 0.3067, 0.3841, 0.9384], ["Fe", "1a", 0.3889, 0.147, 0.3088], ["Fe", "1a", 0.3979, 0.961, 0.6748], ["Fe", "1a", 0.6567, 0.6759, 0.05], ["Fe", "1a", 0.7415, 0.4169, 0.4187], ["Fe", "1a", 0.9647, 0.1057, 0.8286], ["O", "1a", 0.0835, 0.2618, 0.3733], ["O", "1a", 0.111, 0.0719, 0.7375], ["O", "1a", 0.1229, 0.2659, 0.8727], ["O", "1a", 0.1228, 0.7501, 0.8768], ["O", "1a", 0.2079, 0.0157, 0.2357], ["O", "1a", 0.229, 0.4953, 0.2463], ["O", "1a", 0.3186, 0.294, 0.6184], ["O", "1a", 0.3205, 0.7585, 0.6186], ["O", "1a", 0.358, 0.7586, 0.1207], ["O", "1a", 0.4709, 0.5161, 0.4906], ["O", "1a", 0.5015, 0.0133, 0.9921], ["O", "1a", 0.5116, 0.4961, 0.9994], ["O", "1a", 0.5846, 0.7715, 0.3628], ["O", "1a", 0.5883, 0.258, 0.3673], ["O", "1a", 0.6116, 0.2719, 0.8558], ["O", "1a", 0.7168, 0.7755, 0.7246], ["O", "1a", 0.7468, 0.0211, 0.233], ["O", "1a", 0.8711, 0.7647, 0.1213], ["O", "1a", 0.9583, 0.5344, 0.5064], ["O", "1a", 0.9581, 0.9851, 0.5085], ["O", "1a", 0.9953, 0.4882, 0.0051]], "relaxed_in": "r²SCAN+U (U = 2.5 eV on Fe)", "before_relaxation": {"source": "a calculated one from the Materials Project", "space_group": "P-1", "cell": {"a": 5.744, "b": 5.783, "c": 19.04, "alpha": 97.62, "beta": 90.67, "gamma": 119.4}, "sites": [["Ba", "1a", 0, 0, 0], ["Ba", "1f", 0.5, 0, 0.5], ["Ba", "2i", 0.1256, 0.2488, 0.373], ["Ba", "2i", 0.2465, 0.4947, 0.7464], ["Ba", "2i", 0.3806, 0.7599, 0.1282], ["Fe", "2i", 0.0935, 0.1839, 0.1956], ["Fe", "2i", 0.1422, 0.3538, 0.5692], ["Fe", "2i", 0.3295, 0.6584, 0.9436], ["Fe", "2i", 0.456, 0.8913, 0.3137], ["O", "1b", 0, 0, 0.5], ["O", "1c", 0, 0.5, 0], ["O", "1d", 0.5, 0, 0], ["O", "1e", 0.5, 0.5, 0], ["O", "1g", 0, 0.5, 0.5], ["O", "2i", 0.1188, 0.7441, 0.8745], ["O", "2i", 0.1478, 0.7673, 0.3731], ["O", "2i", 0.2348, 0.9944, 0.2414], ["O", "2i", 0.2411, 0.995, 0.7508], ["O", "2i", 0.2698, 0.5267, 0.2527], ["O", "2i", 0.3692, 0.74, 0.6234], ["O", "2i", 0.3753, 0.2599, 0.6174], ["O", "2i", 0.3877, 0.269, 0.1244]]}}, "notes_on_the_results": {"notes": ["The crystal's relaxation moved far from the starting structure.", "The crystal's relaxation began in space group P-1 with 37 atoms in the primitive cell, and didn't keep that symmetry.", "Through its 8 to 12 O, each Ba shares faces with 3 to 6 Ba and 1 to 8 Fe, edges with 0 to 3 Ba and 0 to 5 Fe, and corners with 7 to 12 Ba and 0 to 2 Fe. Through its 4 to 6 O, each Fe shares faces with 1 to 8 Ba, edges with 0 to 5 Ba, and corners with 0 to 2 Ba and 3 to 6 Fe (Fe–O–Fe 152 to 179°).", "No other structure of this formula was found to lie lower.", "Occupations of the d shells' natural orbitals, out of 1 for each spin, with U = 2.5 eV on Fe: Fe7, majority 1.00 × 2, 0.99 × 2, 0.97 and minority 0.28, 0.25, 0.15, 0.13, 0.12; Fe8, majority 1.00 × 2, 0.99 × 2, 0.98 and minority 0.26, 0.25, 0.21, 0.15, 0.14; Fe6, majority 1.00 × 2, 0.99, 0.98, 0.96 and minority 0.28, 0.27, 0.15, 0.14, 0.13; Fe1, majority 1.00 × 2, 0.99, 0.98, 0.75 and minority 0.36, 0.30, 0.18 × 2, 0.17. Other sites are left out.", "The electrons with a U may settle in several states, and this is the lowest that a search found in this cell.", "The band gap is indirect, from the zone-boundary point k = (0, 0, 0.5) to the zone-boundary point k = (0.5, 0, 0). Both edges of the gap belong to the spin of the positive moments. The least direct gap within one spin lies at the zone-boundary point k = (0, 0.5, 0.5). Here k is in the reciprocal axes of the conventional cell."]}, "run_times": {"relaxation_and_ground_state": ["The learned potential PET-OMat, first guess at the structure, which DFT may not use (37 atoms): 11 s on 4 vCPUs (AMD EPYC).", "r²SCAN+U single point, 3 runs (37 atoms, spin-polarised): from 14 s (16 k-points) to 1.8 min (216 k-points) on 16 vCPUs (AMD EPYC), summing to 2.4 min.", "r²SCAN+U single point (37 atoms, 16 k-points, spin-polarised): 66 s on 4 vCPUs (Intel Xeon 6975P-C).", "r²SCAN+U search for the lowest filling of the orbitals, 3 runs (37 atoms, 9 k-points, spin-polarised, light settings): 26 s to 2.5 min each on 16 vCPUs (AMD EPYC), summing to 4.9 min.", "r²SCAN+U relaxation (37 atoms, 84 k-points, spin-polarised, 5 steps): 98 s on 16 vCPUs (AMD EPYC).", "r²SCAN+U single point, 157 runs: from 21 s (37 atoms, 16 k-points, spin-polarised, light settings) to 10 min (74 atoms, 108 k-points, spin-polarised) on 16 vCPUs, summing to 3.9 h.", "r²SCAN+U relaxation, 23 runs (spin-polarised): from 2.0 min (37 atoms, 84 k-points, 6 steps) to 23 min (74 atoms, 42 k-points, 19 steps) on 16 vCPUs, summing to 3.0 h.", "The DFT code, check of an input that wasn't run, unfinished: 1 s on 16 vCPUs (AMD EPYC).", "r²SCAN+U single point with band energies, 2 runs (37 atoms, 84 k-points, spin-polarised): 2.8 min (bands at 60 k-points) and 4.5 min (bands at 165 k-points) on 16 vCPUs (AMD EPYC).", "Together these used 115 vCPU-hours."]}}